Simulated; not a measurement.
{"what": "Modifying a surface, as before an etch: added H, on bare NiSi(010), in the setting Pnma, whose b is the shortest axis", "coverage": "12 H atoms in the cell, which is 10.6 per nm², or 3 for each (1×1) cell of the unreconstructed face", "series": "The coverage changes, through 1, 4, 8, 12, 16, 24 and 32 in the cell.", "method": "Plane-wave PAW DFT in our DFT code, with a smooth cutoff centred on 570 eV, a shifted 3×3 mesh, a dipole correction, and Gaussian smearing of 0.2 eV, extrapolated to zero. Slabs and gases were relaxed in r²SCAN+rVV10. RPBE and rev-vdW-DF2 are single points on the r²SCAN+rVV10 structures and lattice, and of those only rev-vdW-DF2 has dispersion. The cell keeps the untreated lattice, so a modified layer can be strained. Energies have no zero-point, thermal or spin–orbit terms, and none is a barrier. Each slab's energy had a search for lower electronic states, spin-polarised ones included. Each gas is the lowest of a few shapes, in each functional's own lowest spin, which needn't be the measured ground state.", "starting_surface": "Ni₄₀Si₄₀, over 112.9 Å². The slab was cut from the bulk crystal, with 5 atomic layers. The lowest 2 are held at the bulk's places. This five-layer slab takes a (1×2) distortion of up to 0.5 Å, which is calculated and not a measured one, and an adsorbate can change it.", "search": "Basin hopping with short anneals, on the learned potentials PET-MAD-XS and PET-MAD-S (1.6), which have no spin, tried 14,982 structures, with the added atoms on the surface, in its bonds and beneath it. From the lowest, 400 more were tried on another learned potential. The lowest structures with other added elements were also tried here, first on a learned potential. The surface's own atoms could move, but none was added or lost. A structure didn't count if a molecule had come off (but for a hydride that hydrogen bonds hold), if two like added atoms had bonded, if one lay among the held atoms, or if it stood over 6 Å above the starting top. DFT calculated 20 of them and relaxed 11, with PET-MAD-S choosing the optimiser's steps. DFT ranked them without spin, apart from the few that had a search for lower states. The lowest in this cell needn't be the real surface's form, nor one that it can reach.", "known_errors": "This surface's values haven't been checked against measurements. On elemental metals, r²SCAN+rVV10 overbound 14 measured adatoms by a mean 12% of their bonds (0.41 eV), and RPBE erred by 5%. Against nine measured enthalpies of reactions among main-group gases, the bare electronic energies were off by a mean 2% (0.16 eV) in r²SCAN+rVV10, 8% in RPBE, 5% in rev-vdW-DF2 and 2% in HSE06. Against four of tungsten's fluorides, which also lack spin–orbit coupling, r²SCAN+rVV10 overbound by a mean 7% (0.9 eV). Removal energies haven't been checked against measurements, and aren't etch rates. They can jump by several eV between coverages, with how well the hole heals. Of about 1,600 whose remaining atoms another calculation also reached, a fifth were over 10% lower with the rest in its lowest known form. RPBE's removal energies can be far below the others'. In one test each on Si, TiN and HfO₂, relaxing the slabs in RPBE at its own volume raised them by 1, 5 and 19% (up to 0.65 eV), which closed under a fifth of that difference. A second search, twice as hard and from another seed, ended over 0.05 eV a cell above or below the first in 3 of 78 plain overlayers, and in 33 of 76 rebuilt layers. Those 33 differed by a median 3% of the mean reaction energy (0.04 eV), and four by over 10%. On the same structures and one k-point, VASP differed from our DFT code by a mean 0.7% in both 173 reaction energies (0.01 eV) and 100 removal energies (0.03 eV). Lower structures can still have been missed. A rebuilt layer's shift of levels depends on the structure that its search ended in, which all the methods share. In 76 such layers a second search moved it by a mean 22% (0.24 eV) in r²SCAN+rVV10, and by up to 2 eV, with a change of sign. It moved 78 plain overlayers' shifts by a mean 4%, and seven of those by 0.05 to 0.5 eV.", "lowest_structure_in_r²SCAN+rVV10": "Back bonds broken in the cell: 4. Added atoms that lie beneath a neighbour: 0.", "reaction_energies_eV (negative is downhill)": [{"reaction": "1/2 H₂(g) → H(surface)", "mean_from_the_starting_surface": {"r²SCAN+rVV10": -0.46, "RPBE": -0.19, "rev-vdW-DF2": -0.34}, "methods_on_its_sign": "they agree", "mean_from_8_to_12_in_the_cell": {"r²SCAN+rVV10": -0.27, "RPBE": -0.03, "rev-vdW-DF2": -0.19}}, {"reaction": "H(g) → H(surface)", "mean_from_the_starting_surface": {"r²SCAN+rVV10": -2.79, "RPBE": -2.48, "rev-vdW-DF2": -2.77}, "methods_on_its_sign": "they agree"}], "taking_off_an_atom": {"about": "The energy to take one atom of the surface into the gas, alone or with ligands from within 5 Å. PET-MAD-S ranked up to 12 unlike atoms that have enough within that reach, mostly with only their own and the nearest others, and DFT relaxed what the easiest of those left behind. That had no further search, so each value is an upper bound on its reaction's energy in this cell. A lone atom was taken from a modified site. Bonds and moves are net changes, since a like atom can drop into the hole. Only these products were tried.", "from_this_surface": [{"leaves_as": "Ni(g)", "its_unpaired_electrons_in_r²SCAN+rVV10": 2, "energy_eV": {"r²SCAN+rVV10": 5.7, "RPBE": 4.91, "rev-vdW-DF2": 5.69}, "methods_on_the_sign": "they agree", "bonds_cut": {"Ni–Si": 4, "Ni–H": 1}, "net_bonds_gained_by_the_rest": {"Ni–H": 1}, "atoms_tried": 2, "largest_move_of_the_rest_Å": 2.64}, {"leaves_as": "SiH₄(g)", "its_unpaired_electrons_in_r²SCAN+rVV10": 0, "energy_eV": {"r²SCAN+rVV10": 3.59, "RPBE": 2.08, "rev-vdW-DF2": 3.02}, "methods_on_the_sign": "they agree", "bonds_cut": {"Ni–Si": 4, "Si–H": 2, "Ni–H": 2}, "its_ligands": "It had 1 of its 4 ligands, and took 3 from other atoms.", "atoms_tried": 2, "largest_move_of_the_rest_Å": 0.24}], "from_the_starting_surface": [{"leaves_as": "Ni(g)", "its_unpaired_electrons_in_r²SCAN+rVV10": 2, "energy_eV": {"r²SCAN+rVV10": 5.79, "RPBE": 5.2, "rev-vdW-DF2": 5.89}, "methods_on_the_sign": "they agree", "bonds_cut": {"Ni–Si": 4}, "atoms_tried": 3, "largest_move_of_the_rest_Å": 0.39, "with_the_rest_in_its_lowest_known_form": {"about": "Another calculation reached a lower structure of the remaining atoms, by taking NiO off the surface with added O (1 in the cell). Getting there from this one may take several hops, which weren't calculated.", "energy_eV": {"r²SCAN+rVV10": 5.63, "RPBE": 5.11, "rev-vdW-DF2": 5.75}}}]}, "the_modified_layer": {"about": "All in r²SCAN+rVV10, as means over each group. For the surface's own atoms, two numbers are the values before and after the modification. Bonds are judged by distance. A back bond joins two of the starting surface's atoms, other than H and terminal groups, and counts as broken once it's 25% longer or another atom has gone into it. ICOHP (more negative for a stronger covalent bond, and not a bond energy) and the bond order ICOBI come from our DFT code's own, still provisional projection, and compare only between bonds of the same elements. Bader's charges are left out where their basins are in doubt. Löwdin's depend on the projection, and show only trends.", "added_atoms": [{"atoms": "8 H, bonded to 1 Si", "height_over_those_Å": 1.37, "Bader_charge_e": -0.67, "Löwdin_charge_e": -0.06, "H–Si": {"length_Å": 1.492, "ICOHP_eV": -5.95, "ICOBI": 0.85}}, {"atoms": "4 H, bonded to 2 Ni", "height_over_those_Å": 1.0, "Bader_charge_e": -0.21, "Löwdin_charge_e": -0.18, "H–Ni": {"length_Å": 1.633, "range_Å": [1.59, 1.67], "ICOHP_eV": -1.72, "ICOBI": 0.24}}], "lowest_and_highest_added_atom_over_the_starting_top_Å": [0.82, 1.43], "mean_distance_to_the_nearest_like_added_atom_Å": {"H": 2.72}, "the_surface's_atoms": [{"atoms": "8 Ni, bonded to 1 H of the added atoms", "rise_Å": -0.13, "Bader_charge_e": [-0.41, -0.41], "change_of_Löwdin_charge_e": 0.02, "back_bonds_an_atom": {"before": 4.5, "kept": 4.0, "broken": 0.5}, "kept_back_bonds": {"to": "Si", "length_Å": [2.285, 2.263], "ICOHP_eV": [-2.15, -2.26], "ICOBI": [0.354, 0.345]}}, {"atoms": "8 Si, bonded to 1 H of the added atoms", "rise_Å": 0.07, "Bader_charge_e": [0.29, 1.12], "change_of_Löwdin_charge_e": 0.17, "back_bonds_an_atom": {"before": 5.0, "kept": 4.5, "broken": 0.5}, "kept_back_bonds": {"to": "Ni, Si", "length_Å": [2.365, 2.339], "ICOHP_eV": [-2.22, -2.25], "ICOBI": [0.362, 0.348]}}], "broken_back_bonds_in_the_cell": 4}, "levels_eV": {"work_function_before_and_after": {"r²SCAN+rVV10": [4.78, 4.82], "RPBE": [4.55, 4.63], "rev-vdW-DF2": [4.87, 4.93]}, "its_change": {"r²SCAN+rVV10": 0.04, "RPBE": 0.09, "rev-vdW-DF2": 0.06}}, "other_structures": {"others_that_r²SCAN+rVV10_relaxed_to_within_0.01_to_0.2_eV_a_cell": 7, "some_with_other_sites_or_bonds (which needn't be the next lowest)": [{"r²SCAN+rVV10_energy_above_this_one_eV_a_cell": 1.68, "added_atoms": "6 H bonded to 2 Ni; 5 H bonded to 1 Si; 1 H bonded to 1 Ni. Broken bonds of the surface's own: 2."}]}, "structure": {"about": "Relaxed in r²SCAN+rVV10, in Cartesian Å, and without its 32 deepest atoms.", "cell": [[10.179, 0.0, 0.0], [0.0, 11.095, 0.0], [0.0, 0.0, 26.0]], "added": ["H 4.32 1.00 10.05", "H 6.87 1.78 10.05", "H 9.41 1.00 10.05", "H 1.78 1.78 10.05", "H 4.27 6.56 10.03", "H 9.36 6.56 10.03", "H 6.81 7.31 10.03", "H 1.72 7.31 10.03", "H 8.70 9.40 9.44", "H 3.61 9.40 9.44", "H 1.07 4.47 9.44", "H 6.16 4.47 9.44"], "others": ["Si 9.18 5.96 8.68", "Si 4.09 5.96 8.68", "Si 6.64 7.91 8.68", "Si 1.55 7.91 8.68", "Si 9.28 0.46 8.66", "Si 4.19 0.46 8.66", "Si 6.73 2.32 8.66", "Si 1.64 2.32 8.66", "Ni 10.14 3.88 8.45", "Ni 7.60 9.99 8.45", "Ni 5.05 3.88 8.45", "Ni 2.51 9.99 8.45", "Ni 4.94 9.38 8.42", "Ni 10.03 9.38 8.42", "Ni 7.48 4.49 8.42", "Ni 2.39 4.49 8.42", "Ni 0.09 1.75 7.03", "Ni 2.63 1.03 7.03", "Ni 5.18 1.75 7.03", "Ni 7.72 1.03 7.03", "Ni 0.03 7.26 7.03", "Ni 7.66 6.61 7.03", "Ni 5.12 7.26 7.03", "Ni 2.57 6.61 7.03", "Si 0.90 10.72 7.02", "Si 8.54 3.15 7.02", "Si 5.99 10.72 7.02", "Si 3.45 3.15 7.02", "Si 0.86 5.18 6.92", "Si 8.50 8.69 6.92", "Si 5.95 5.18 6.92", "Si 3.41 8.69 6.92", "Ni 2.49 4.49 5.39", "Ni 7.58 4.49 5.39", "Ni 5.04 9.38 5.39", "Ni 10.13 9.38 5.39", "Ni 2.49 10.06 5.35", "Ni 5.04 3.81 5.35", "Ni 10.13 3.81 5.35", "Ni 7.58 10.06 5.35", "Si 1.64 2.29 5.33", "Si 6.73 2.29 5.33", "Si 4.18 0.49 5.33", "Si 9.27 0.49 5.33", "Si 1.61 7.85 5.32", "Si 6.70 7.85 5.32", "Si 4.15 6.02 5.32", "Si 9.24 6.02 5.32"]}, "run_times": ["r²SCAN+rVV10 relaxation of the starting surface in our DFT code, with other functionals' single points (80 atoms): 3,146 s on 16 vCPUs (Intel Xeon).", "r²SCAN+rVV10 relaxations of a gas in our DFT code, with other functionals' single points, 4 runs (1 to 5 atoms): 29 to 468 s each on 8 vCPUs (AMD EPYC).", "relaxations with the treatment undone, on the learned potential PET-MAD-S (1.6): 19 s on 32 vCPUs (Intel Xeon).", "r²SCAN+rVV10 relaxations of the surfaces that products leave behind, in our DFT code, with other functionals' single points, 2 runs (79 to 87 atoms): 815 to 5,224 s each on 32 vCPUs (Intel Xeon).", "basin hopping on the learned potentials PET-MAD-XS and PET-MAD-S (1.6), 2 runs (92 atoms): 1,662 to 2,329 s each on 16 vCPUs (AMD EPYC).", "random changes to structures, with no calculation, 2 runs: 8 s each on 4 vCPUs (AMD EPYC).", "relaxations with a learned potential, and not DFT, 3 runs (92 atoms): 1 to 25 s each on one shared H100.", "r²SCAN+rVV10 relaxations of a coverage's candidates in our DFT code, with other functionals' single points (92 atoms): 4,846 s on 32 vCPUs (Intel Xeon)."]}